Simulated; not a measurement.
{"formula": "Cs3Ca2USe6", "space_group": "C2/m", "property": "relaxed structure and formation energy", "method": {"name": "r²SCAN+rVV10", "program": "dft", "known_error": "On compounds of Pa to Cm in our tests, with or without rVV10, it missed over 50 measured formation enthalpies by 0.07 to 0.08 eV per atom and 147 volumes by 2.2% on average. Its competing phases and elements may have used any of our builds. Put on one zero, their energies agreed within 0.13 meV per atom in nine of ten, but about one magnetic run in fifty ended in another state."}, "notes": ["A learned potential took the relaxation's first steps, and DFT finished it. No distortion of lower symmetry was looked for, except any that an order of spins or orbitals brings, so the crystal may be unstable against one.", "The values with spin–orbit coupling rest on a further run, with no atom moved and the spins started along c. All the others leave it out. With Pa to Cm we haven't tested the coupling's effect on the formation energy against measurement, and it can differ much between functionals and between programs.", "The hull is built from a list of measured and predicted phases of these elements, in the same method. Most of those were relaxed by a learned potential and then loosely by DFT, which in a few left the potential's cell as it was.", "In our tests the cohesive energies of Th to Cm missed by up to 1 eV per atom.", "A label such as Cs1 counts that element's sites, in the structure's order.", "The formation energy is relative to bcc Cs, fcc Ca, α-U and trigonal Se.", "Our list of phases has no other structure of this formula, so none was compared.", "A partly filled 5f shell has several states in r²SCAN, and a calculation can end in one that is up to 0.1 eV per atom above the lowest, with another gap and another ranking of the magnetic orders.", "The moments on uranium are the spins alone, without the orbital moment, which opposes the spin and is usually as large or larger. The real moments on uranium, and their order, may be quite different, or they may vanish.", "Uranium has no stable isotope, so this crystal is radioactive.", "Its gap is called direct or indirect in the zone of the magnetic cell, which is twice as large as the crystal's primitive cell and folds its bands. r²SCAN puts the filled 5f levels of uranium too high and the empty ones too low, so the real gap may be much wider than r²SCAN's.", "With spin–orbit coupling a gap in r²SCAN+rVV10 is usually too narrow, so it needn't be nearer the real one than the gap without.", "r²SCAN+rVV10 can choose the wrong magnetic order, or give one to a crystal that really has none."], "caution": "Some of these results are doubtful; see the notes after them.", "values": {"formation_energy_eV_per_atom": -1.8, "energy_above_hull_meV_per_atom": 0, "cohesive_energy_eV_per_atom": 4.22, "band_gap_eV": 1.45, "gap_is_direct": true, "least_direct_gap_eV": 1.45, "density_g_per_cm3": 5.05, "volume_Å3_per_atom": 32.64, "magnetic_order": "antiferromagnetic", "kind_of_order_is_decided_in_this_method": true, "net_moment_μB_per_formula_unit": 0.0, "formation_energy_with_spin_orbit_eV_per_atom": -1.81, "band_gap_with_spin_orbit_eV": 1.22, "dimensions_of_bonding": 3, "is_polar": false, "nearest_neighbours_Å": {"U–Se": 2.78, "Ca–Se": 2.97, "Cs–Se": 3.54}, "neighbours": {"Cs1": "6 Se (4 at 3.54 and 2 at 3.67 Å)", "Cs2": "6 Se (2 at 3.54, 2 at 3.57 and 2 at 3.63 Å)", "Ca": "6 Se (2 at 2.97, 2 at 2.98 and 2 at 2.99 Å) [CaSe₆ octahedron, angles 80 to 96°]", "U": "6 Se (4 at 2.78 and 2 at 2.79 Å) [USe₆ octahedron]", "Se1": "1 U at 2.79 Å, 2 Ca at 2.99 Å and 3 Cs (2 at 3.57 and 1 at 3.67 Å)", "Se2": "1 U at 2.78 Å, 2 Ca at 2.97 and 2.98 Å and 3 Cs (2 at 3.54 and 1 at 3.63 Å)"}, "lowest_mixture_of_other_formulas": [{"formula": "Cs3USe4", "space_group": "P2/c", "share_of_atoms": 0.667, "formation_energy_eV_per_atom": -1.49, "structure_is_by_analogy": true}, {"formula": "CaSe", "space_group": "Fm-3m", "share_of_atoms": 0.333, "formation_energy_eV_per_atom": -2.337, "structure_is_from": "the Materials Project"}], "energy_above_that_mixture_meV_per_atom": -28}, "structure": {"cell": {"a": 7.398, "b": 12.795, "c": 8.629, "beta": 106.45}, "sites": [["Cs", "2a", 0, 0, 0], ["Cs", "4g", 0, 0.325, 0], ["Ca", "4h", 0, 0.1659, 0.5], ["U", "2d", 0, 0.5, 0.5], ["Se", "4i", 0.2518, 0, 0.69], ["Se", "8j", 0.2181, 0.3438, 0.6856]], "relaxed_in": "r²SCAN+rVV10", "before_relaxation": {"source": "a calculated one from the Alexandria database", "space_group": "C2/m", "cell": {"a": 7.518, "b": 13.01, "c": 8.69, "beta": 106.65}, "sites": [["Cs", "2a", 0, 0, 0], ["Cs", "4g", 0, 0.3265, 0], ["Ca", "4h", 0, 0.166, 0.5], ["U", "2d", 0, 0.5, 0.5], ["Se", "4i", 0.253, 0, 0.6877], ["Se", "8j", 0.2168, 0.3447, 0.6844]]}}, "notes_on_the_results": {"notes": ["Through its 6 Se, Ca shares edges with 3 Ca and 3 U. Through its 6 Se, U shares edges with 6 Ca. That count leaves out Cs.", "The relaxed crystal is itself among the listed phases, one from Alexandria.", "The spins lie 7.4 Å or more apart and hardly couple, so they would be paramagnetic at all but the lowest temperatures.", "Its band edges weren't searched for again with spin–orbit coupling, so its gap with that may be too wide."]}, "run_times": {"relaxation_and_ground_state": ["The learned potential PET-OMat, first guess at the structure, which DFT may not use (12 atoms): 7 s on 4 vCPUs (Intel Xeon).", "r²SCAN+rVV10 single point, 7 runs (12 atoms): from 13 s (24 k-points, spin-polarised, light settings) to 34 s (36 k-points, spin-polarised, light settings) on 4 vCPUs, summing to 2.6 min.", "r²SCAN+rVV10 single point, 8 runs (spin-polarised): from 10 s (24 atoms, 12 k-points, light settings) to 39 s (24 atoms, 48 k-points) on 16 vCPUs (AMD EPYC), summing to 2.3 min.", "r²SCAN+rVV10 relaxation (12 atoms, 3×3×3 k-mesh, spin-polarised, 6 steps): 70 s on 16 vCPUs (AMD EPYC).", "r²SCAN+rVV10 single point with band energies, 4 runs (24 atoms, spin-polarised): from 23 s (12 k-points, bands at 12 k-points) to 1.9 min (48 k-points, bands at 88 k-points) on 16 vCPUs, summing to 5.2 min.", "r²SCAN+rVV10+SOC single point with band energies (24 atoms, 12 k-points, bands at 12 k-points): 2.4 min on 16 vCPUs (Intel Xeon).", "Together these used 3.1 vCPU-hours."]}}